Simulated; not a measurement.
{"formula": "Fr2RbIrF6", "space_group": "Fm-3m", "property": "band gap", "method": {"name": "HSE06, without phonons or spin–orbit coupling, but for the values that name the coupling", "program": "dft", "known_error": "We have no test on such crystals, and in our tests on nine compounds of Pd, Pt or Ir without moments, none an oxide, fluoride or chloride, HSE06 missed the measured gap by 0.3 eV on average, either way."}, "notes": ["If this gap lies between the filled and the empty d levels of Ir, excitations within that shell can absorb light far below it.", "The change that spin–orbit coupling makes to the gap is from HSE06 made self-consistent with it.", "The remaining notes are on the crystal's structure and ground state.", "Nearly all the compounds of Fr from which the hull is built are copies of like elements' compounds, so a missing competing phase is likelier than usual."], "structure": {"cell": {"a": 9.364}, "sites": [["Fr", "8c", 0.25, 0.25, 0.25], ["Rb", "4a", 0, 0, 0], ["Ir", "4b", 0.5, 0.5, 0.5], ["F", "24e", 0.2844, 0, 0]], "relaxed_in": "r²SCAN", "starting_structure": "a guess, made by putting other elements into another crystal's structure, with its cell estimated from like compounds, by learned potentials and a fit to DFT's volumes"}, "values": {"band_gap_eV": 4.53, "gap_type": "indirect", "valence_top_at": "X", "conduction_bottom_at": "Γ", "least_direct_gap_eV": 4.58, "least_direct_gap_at": "Γ", "band_gap_with_spin_orbit_eV": 4.08, "least_direct_gap_with_spin_orbit_eV": 4.13}, "ground_state": {"method": "r²SCAN", "program": "dft", "energy_above_hull_meV_per_atom": 0, "band_gap_eV": 3.09, "band_gap_with_spin_orbit_eV": 2.76, "magnetic_order": "none"}, "run_times": {"this_property": ["HSE06 single point with band energies, 2 runs (10 atoms): 7 s (16 k-points, bands at 1 k-point) and 11 s (3×3×3 k-mesh, bands at 4 k-points) on 16 vCPUs (AMD EPYC).", "HSE06+SOC single point with band energies (10 atoms, 16 k-points, bands at 1 k-point): 58 s on 32 vCPUs (AMD EPYC).", "Together these used 36 vCPU-minutes."]}}